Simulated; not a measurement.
{"material": "ZrO2 with Ti on 12.5% of the cation sites, as a (111) film at -2% biaxial strain", "wanted": "its permittivity, stiffness and piezoelectric constants", "series": ["ZrO2 with n Ti on cation sites, in a cell of 32 formula units, as a (111) film at -2% strain: the number n changes", "Fluorite oxides with 4 Ti on cation sites, in a cell of 32 formula units, as a (111) film at -2% strain: the host changes", "ZrO2 with 4 X on cation sites, in a cell of 32 formula units, as a (111) film at -2% strain: the element X changes", "ZrO2 with 4 Ti on cation sites, in a cell of 32 formula units, as a (111) film: the strain changes"], "method": "Plane-wave PAW DFT in our DFT code, at 0 K, in a neutral periodic cell of 32 formula units, Zr28Ti4O64, with a smooth cutoff centred at 570 eV (510 in HSE06). Structures were searched with the learned potential PET-MAD, and relaxed on the forces of r²SCAN+rVV10. The cations are in one fixed quasi-random arrangement. The search for the tetragonal phase leans against forms in which Hf and Zr lose their eighth bond, so such a form can lie lower. The film is a bulk cell with no surfaces, whose plane is held at this strain from the same composition's stress-free polar phase (positive is tensile). It can stretch and shear out of that plane. The other phases are clamped to that plane, each in the lowest of the orientations that fit it best. One that wasn't found may last in an orientation that fits less well. Values in r²SCAN, PBEsol and LDA are each relaxed again in that functional, on its own lattice. Gaps are between the last filled and the first empty level on four k-points that include Γ, after a search for lower electronic states, and HSE06's are on the r²SCAN+rVV10 structures. Optical permittivities and Born charges are by perturbation theory, on k-points that our DFT code refines. The ions' harmonic response, the stiffness and the Berry phases are by finite differences on the k-point (¼, ¼, ¼).", "definitions": "Permittivities are relative and at fixed strain, stiffnesses are at fixed field, and piezoelectric constants are the proper ones. All are those of one domain, with no part from moving walls, hopping defects or a change of phase. Axes 1, 2 and 3 are x, y and z, which lie along or near each cell's a, b and c. In the polar phase a is the long axis, and c points along the polarisation as counted from the fluorite structure. The tetragonal phase has a cell like the fluorite's, and its fourfold axis is that of its largest shift, which is usually a. d33f is along the normal of the film, with the plane across it clamped. A mean is a third of the trace. Stiffnesses are the slopes of the stress in the strained state, and C13 is that of σ3. The effective polar frequency is that at which one vibration with all the Born charges' strength would give the ions' part of the permittivity. The shifts are means along axis 3, for a field or a strain along it, and linearity is tested only there. Coordinations are Hoppe's effective ones.", "known_errors": ["Mean errors of r²SCAN+rVV10 against measurements at room temperature, with marks that were set beforehand: monoclinic and polar fluorites' static permittivity, 17% on 4 values (mark 25%); bulk yttria-stabilised zirconia's static permittivity, 21% on 4 values (mark 20%) and 44% on 1 change with doping, which misses; doped tetragonal and cubic films' static permittivity, 41% on 6 values (mark 25%), which misses; yttria-stabilised zirconia's optical permittivity, 9% on 1 value (mark 10%).", "For HfO2 and its alloys alone, the sizes were off by these amounts: static permittivity −31 to +145% (8 values).", "For ZrO2 and its alloys alone, the sizes were off by these amounts: static permittivity −11 to +27% (6 values); optical permittivity +9% (1 value).", "Laboratories differ by up to about half on these permittivities. Stiffnesses, piezoelectric constants, strained films and uncompensated vacancies weren't checked against measurements.", "Against denser k-meshes, in one or two doped cells, the semilocal permittivities, stiffnesses and e33 moved by 0.2% at most, and the shears' e by under 2%, but the one k-point splits tetragonal HfO2's two equal principal values by up to 6%.", "In 16 polar cells VASP, along our DFT code's patterns of shifts, differed on average by 2.9% in the ions' part of ε33, 3.7% in e33 and 0.6% in C33.", "In 3 doped hafnias, the standard deviation between two or three quasi-random arrangements was 0 to 2% in the monoclinic phase's mean static permittivity, 1 to 5% in the polar one's, 18 to 39% in the tetragonal one's and 7 to 43% in e33.", "In 5 doped zirconias, the standard deviation between two or three quasi-random arrangements was 0 to 1% in the monoclinic phase's mean static permittivity, 1 to 10% in the polar one's, 2 to 7% in the tetragonal one's and 3 to 32% in e33."], "doubts": ["Some of these results are doubtful; see the notes after them."], "phases": {"polar orthorhombic (Pca2₁)": {"mean_static_permittivity": {"r²SCAN+rVV10": 27.3, "r²SCAN": 28.8, "PBEsol": 28.4, "LDA": 26.2}, "static_permittivity_normal_to_the_film": {"r²SCAN+rVV10": 28.8, "r²SCAN": 30.1, "PBEsol": 30.2, "LDA": 27.8}, "static_permittivity_11_22_33": {"r²SCAN+rVV10": [23.1, 28.4, 30.3], "r²SCAN": [23.6, 30.0, 32.8], "PBEsol": [24.4, 30.4, 30.4], "LDA": [22.7, 28.1, 27.7]}, "mean_optical_permittivity": {"r²SCAN+rVV10": 5.31, "r²SCAN": 5.27, "PBEsol": 5.8, "LDA": 5.79}, "e33_C_per_m2": {"r²SCAN+rVV10": -2.43, "r²SCAN": -2.49, "PBEsol": -2.22, "LDA": -2.47}, "e31_C_per_m2": {"r²SCAN+rVV10": -2.14, "r²SCAN": -3.03, "PBEsol": -1.87, "LDA": -1.3}, "e32_C_per_m2": {"r²SCAN+rVV10": -2.56, "r²SCAN": -2.82, "PBEsol": -2.33, "LDA": -2.15}, "e15_C_per_m2": {"r²SCAN+rVV10": -0.34, "r²SCAN": -0.47, "PBEsol": -0.33, "LDA": -0.22}, "e24_C_per_m2": {"r²SCAN+rVV10": 0.87, "r²SCAN": 0.86, "PBEsol": 0.93, "LDA": 0.92}, "d33f_pm_per_V": {"r²SCAN+rVV10": -3.93, "r²SCAN": -5.62, "PBEsol": -3.55, "LDA": -2.83}, "C11_C22_C33_GPa": {"r²SCAN+rVV10": [394, 387, 361], "r²SCAN": [339, 379, 364], "PBEsol": [387, 377, 353], "LDA": [435, 398, 358]}, "C23_C13_C12_GPa": {"r²SCAN+rVV10": [122, 111, 158], "r²SCAN": [116, 87, 129], "PBEsol": [124, 117, 160], "LDA": [133, 139, 188]}, "C44_C55_C66_GPa": {"r²SCAN+rVV10": [85, 93, 130], "r²SCAN": [82, 81, 122], "PBEsol": [79, 88, 124], "LDA": [85, 98, 136]}, "gap_eV": {"r²SCAN+rVV10": 3.43, "r²SCAN": 3.41, "PBEsol": 3.03, "LDA": 3.05, "HSE06": 4.68}, "lattice_constants_A": {"r²SCAN+rVV10": [5.203, 4.98, 5.018], "r²SCAN": [5.229, 4.991, 5.036], "PBEsol": [5.187, 4.971, 5.007], "LDA": [5.139, 4.935, 4.963]}, "what_explains_them_in_r²SCAN+rVV10": {"angles_deg": [88.6, 88.8, 88.8], "volume_per_cation_site_A3": 32.48, "density_g_per_cm3": 6.023, "by_element": {"Ti": {"coordination": 6.2, "bond_A": 2.017, "bader_charge_e": 2.35, "mean_born_charge_e": 5.27, "shift_against_O_pm_per_MV_per_cm": 1.03, "shift_against_O_pm_per_percent_of_strain": -1.26}, "Zr": {"coordination": 6.7, "bond_A": 2.128, "bader_charge_e": 2.68, "mean_born_charge_e": 5.42, "shift_against_O_pm_per_MV_per_cm": 0.98, "shift_against_O_pm_per_percent_of_strain": -1.58}, "O": {"coordination": 3.3, "bond_A": 2.109, "bader_charge_e": -1.32, "mean_born_charge_e": -2.7}}, "mean_stress_in_the_plane_GPa": -7.6, "anions'_mean_polar_shift_A": 0.304, "effective_polar_frequency_per_cm": 305, "ions'_part_of_the_permittivity_33": {"linear": 25.1, "between fields of ±1 MV/cm": 25.1}, "with_the_ions_clamped": {"e33_C_per_m2": 0.68, "C33_GPa": 442}, "ions'_part_of_e33_C_per_m2": {"linear": -3.11, "between strains of ±0.5%": -3.12}}}, "tetragonal (P4₂/nmc)": {"orientation": "It has its fourfold axis at about 55° to the film's normal.", "mean_static_permittivity": {"r²SCAN+rVV10": 44.4, "r²SCAN": 49.8, "PBEsol": 50.3, "LDA": 40.8}, "static_permittivity_normal_to_the_film": {"r²SCAN+rVV10": 49.7, "r²SCAN": 57.6, "PBEsol": 52.7, "LDA": 41.5}, "static_permittivity's_principal_values": {"r²SCAN+rVV10": [19.9, 48.9, 64.5], "r²SCAN": [19.9, 52.3, 77.2], "PBEsol": [21.6, 55.3, 74.0], "LDA": [21.6, 48.5, 52.1]}, "mean_optical_permittivity": {"r²SCAN+rVV10": 5.22, "r²SCAN": 5.18, "PBEsol": 5.7, "LDA": 5.72}, "gap_eV": {"r²SCAN+rVV10": 3.53, "r²SCAN": 3.54, "PBEsol": 3.11, "LDA": 3.09, "HSE06": 4.79}, "lattice_constants_A": {"r²SCAN+rVV10": [5.219, 5.046, 5.055], "r²SCAN": [5.252, 5.058, 5.066], "PBEsol": [5.201, 5.04, 5.048], "LDA": [5.13, 5.002, 5.011]}, "share_of_Hf_and_Zr_with_eight_bonds_of_those_that_vacancies_allow": {"r²SCAN+rVV10": 0.68, "r²SCAN": 0.61, "PBEsol": 0.61, "LDA": 0.75}, "what_explains_them_in_r²SCAN+rVV10": {"angles_deg": [87.4, 88.2, 87.9], "volume_per_cation_site_A3": 33.21, "density_g_per_cm3": 5.889, "by_element": {"Ti": {"coordination": 4.8, "bond_A": 1.915, "bader_charge_e": 2.34, "mean_born_charge_e": 5.35, "shift_against_O_pm_per_MV_per_cm": 2.51}, "Zr": {"coordination": 6.5, "bond_A": 2.138, "bader_charge_e": 2.69, "mean_born_charge_e": 5.43, "shift_against_O_pm_per_MV_per_cm": 2.24}, "O": {"coordination": 3.1, "bond_A": 2.105, "bader_charge_e": -1.32, "mean_born_charge_e": -2.71}}, "mean_stress_in_the_plane_GPa": -2.5, "anions'_mean_tetragonal_shift_along_a_b_c_A": [0.32, 0.01, 0.05], "effective_polar_frequency_per_cm": 227, "ions'_part_of_the_permittivity_33": {"linear": 53.7, "between fields of ±1 MV/cm": 55.2}}}, "monoclinic (P2₁/c)": {"orientation": "It has its long axis (when stress-free) at about 55° to the film's normal, its twofold axis at about 55° to the film's normal and the normal within its acute angle.", "mean_static_permittivity": {"r²SCAN+rVV10": 27.6, "r²SCAN": 26.9, "PBEsol": 33.9}, "static_permittivity_normal_to_the_film": {"r²SCAN+rVV10": 25.6, "r²SCAN": 25.7, "PBEsol": 35.1}, "static_permittivity's_principal_values": {"r²SCAN+rVV10": [17.5, 28.7, 36.6], "r²SCAN": [17.8, 28.1, 34.9], "PBEsol": [18.3, 30.0, 53.4]}, "mean_optical_permittivity": {"r²SCAN+rVV10": 5.06, "r²SCAN": 5.03, "PBEsol": 5.52}, "gap_eV": {"r²SCAN+rVV10": 3.62, "r²SCAN": 3.59, "PBEsol": 3.21, "HSE06": 4.9}, "lattice_constants_A": {"r²SCAN+rVV10": [5.036, 5.132, 5.344], "r²SCAN": [5.051, 5.148, 5.369], "PBEsol": [5.027, 5.124, 5.336]}, "no_value": {"LDA": "It relaxed to a structure nearer to the tetragonal phase. It ended 0.32 Å rms from the pure tetragonal phase, with 0 atoms over 0.7 Å from its sites, and 38% of the way to the monoclinic phase."}, "what_explains_them_in_r²SCAN+rVV10": {"angles_deg": [83.5, 87.0, 88.9], "volume_per_cation_site_A3": 34.26, "density_g_per_cm3": 5.71, "by_element": {"Ti": {"coordination": 5.4, "bond_A": 1.966, "bader_charge_e": 2.36, "mean_born_charge_e": 5.39, "shift_against_O_pm_per_MV_per_cm": 0.81}, "Zr": {"coordination": 6.3, "bond_A": 2.118, "bader_charge_e": 2.68, "mean_born_charge_e": 5.37, "shift_against_O_pm_per_MV_per_cm": 0.47}, "O": {"coordination": 3.1, "bond_A": 2.098, "bader_charge_e": -1.32, "mean_born_charge_e": -2.69}}, "mean_stress_in_the_plane_GPa": -3.0, "effective_polar_frequency_per_cm": 296, "ions'_part_of_the_permittivity_33": {"linear": 13.5, "between fields of ±1 MV/cm": 13.6}}}}, "changes": {"from": "ZrO2 with Ti on 12.5% of the cation sites, as a (111) film at 0% biaxial strain", "the polar phase's static permittivity normal to the film": {"r²SCAN+rVV10": -0.5, "r²SCAN": -3.1, "PBEsol": -0.2, "LDA": -0.3, "methods_agree_on_the_sign": "too close to tell"}, "the polar phase's e33, in C/m²": {"r²SCAN+rVV10": 0.47, "r²SCAN": 0.16, "PBEsol": 0.34, "LDA": -0.27, "methods_agree_on_the_sign": "no"}, "the polar phase's d33 with its plane clamped, in pm/V": {"r²SCAN+rVV10": 0.89, "r²SCAN": 1.31, "PBEsol": 0.53, "LDA": -0.49, "methods_agree_on_the_sign": "no"}, "the tetragonal phase's static permittivity normal to the film, with its fourfold axis at about 55° to the film's normal": {"r²SCAN+rVV10": 0.6, "r²SCAN": -0.2, "PBEsol": -1.6, "LDA": -5.3, "methods_agree_on_the_sign": "no", "note": "In at least one method the other case's tetragonal cell is far from its pure phase."}, "the monoclinic phase's static permittivity normal to the film, with its long axis (when stress-free) at about 55° to the film's normal, its twofold axis at about 55° to the film's normal and the normal within its acute angle": {"r²SCAN+rVV10": -2.3, "r²SCAN": -2.7, "PBEsol": 6.7, "methods_agree_on_the_sign": "no", "note": "In at least one method the other case's monoclinic cell is far from its pure phase."}}, "r²SCAN+rVV10_structure_of_the_polar_phase": {"cell_A": [[10.405, 0.125, 0.126], [0.095, 9.958, 0.126], [0.095, 0.125, 10.035]], "fractional_positions": {"Ti": "0.9828 0.9955 0.9986; 0.7669 0.4890 0.7496; 0.4823 0.4952 0.4970; 0.5158 0.2586 0.2550", "Zr": "0.9841 0.9929 0.4998; 0.0151 0.7592 0.7532; 0.0154 0.7599 0.2496; 0.9830 0.4910 0.9967; 0.9838 0.4926 0.5034; 0.0137 0.2570 0.7519; 0.0153 0.2595 0.2529; 0.7648 0.9878 0.7497; 0.7646 0.9946 0.2456; 0.7365 0.7576 0.0000; 0.7355 0.7549 0.4972; 0.7623 0.4879 0.2515; 0.7322 0.2596 0.0035; 0.7309 0.2648 0.5037; 0.4882 0.9938 0.9966; 0.4871 0.9941 0.4991; 0.5149 0.7521 0.7484; 0.5158 0.7579 0.2512; 0.4861 0.4883 0.0032; 0.5191 0.2628 0.7519; 0.2648 0.9892 0.7504; 0.2644 0.9910 0.2457; 0.2328 0.7602 0.0017; 0.2353 0.7590 0.4981; 0.2667 0.4897 0.7473; 0.2683 0.4864 0.2512; 0.2341 0.2566 0.9986; 0.2374 0.2610 0.4998", "O": "0.8676 0.8521 0.8739; 0.8828 0.8518 0.6226; 0.8666 0.8558 0.3726; 0.8878 0.8588 0.1189; 0.9310 0.5833 0.8098; 0.8115 0.5847 0.5741; 0.9329 0.5883 0.3190; 0.8143 0.5856 0.0691; 0.8627 0.3580 0.8722; 0.8803 0.3541 0.6273; 0.8680 0.3546 0.3767; 0.8820 0.3500 0.1238; 0.9365 0.0833 0.8217; 0.8145 0.0897 0.5694; 0.9315 0.0891 0.3154; 0.8200 0.0842 0.0597; 0.6172 0.8850 0.8706; 0.6331 0.8885 0.6214; 0.6171 0.8976 0.3705; 0.6352 0.8939 0.1216; 0.6883 0.6465 0.8091; 0.5587 0.6504 0.5545; 0.6882 0.6641 0.3126; 0.5646 0.6597 0.0653; 0.6212 0.3955 0.8759; 0.6370 0.4012 0.6311; 0.6085 0.3976 0.3810; 0.6292 0.3925 0.1317; 0.6829 0.1559 0.8248; 0.5670 0.1606 0.5711; 0.6808 0.1706 0.3120; 0.5637 0.1609 0.0747; 0.3681 0.8515 0.8735; 0.3838 0.8503 0.6221; 0.3696 0.8609 0.3732; 0.3843 0.8529 0.1228; 0.4340 0.5840 0.8157; 0.3179 0.5832 0.5597; 0.4362 0.5859 0.3224; 0.3151 0.5842 0.0677; 0.3690 0.3524 0.8762; 0.3899 0.3589 0.6203; 0.3737 0.3520 0.3746; 0.3869 0.3455 0.1298; 0.4363 0.0859 0.8123; 0.3154 0.0865 0.5640; 0.4382 0.1006 0.3110; 0.3142 0.0836 0.0605; 0.1122 0.8995 0.8796; 0.1329 0.8950 0.6257; 0.1174 0.8957 0.3735; 0.1315 0.8967 0.1240; 0.1861 0.6629 0.8154; 0.0657 0.6618 0.5653; 0.1884 0.6635 0.3125; 0.0630 0.6596 0.0640; 0.1169 0.3937 0.8729; 0.1338 0.3947 0.6247; 0.1184 0.3961 0.3744; 0.1324 0.3898 0.1236; 0.1888 0.1646 0.8114; 0.0635 0.1630 0.5643; 0.1861 0.1630 0.3137; 0.0605 0.1487 0.0594"}}, "notes_on_the_results": {"doubts": ["In every method the tetragonal cell has distorted with the cell's own period, and only 61 to 75% of the Hf and Zr that could have eight bonds keep them. That can halve its permittivity.", "In every method the monoclinic cell lies 34 to 40% of the way from the pure phase to the tetragonal phase, so its permittivity can be far from an undistorted one's."]}, "run_times": ["one phase's search with PET-MAD, and its r²SCAN+rVV10 relaxations in our DFT code, 3 runs (96 atoms): 205 to 530 s each on 4 vCPUs (AMD EPYC).", "one phase's search with PET-MAD, and its r²SCAN+rVV10 relaxations in our DFT code, 3 runs (96 atoms): 199 to 430 s each on 8 vCPUs (AMD EPYC, Intel Xeon).", "one phase's r²SCAN+rVV10 relaxations in our DFT code as a clamped film, with starts and steps from PET-MAD, 3 runs (96 atoms): 162 to 513 s each on 8 vCPUs (AMD EPYC, Intel Xeon).", "r²SCAN+rVV10 relaxations and responses to fields and strains, for 3 phases, in our DFT code (96 atoms): 5,783 s on 16 vCPUs (Intel Xeon).", "the phases relaxed again in r²SCAN, in our DFT code, with steps from PET-MAD (96 atoms): 270 s on 8 vCPUs (Intel Xeon).", "r²SCAN relaxations and responses to fields and strains, for 3 phases, in our DFT code (96 atoms): 3,798 s on 16 vCPUs (Intel Xeon).", "the phases relaxed again in PBEsol, in our DFT code, with steps from PET-MAD (96 atoms): 157 s on 8 vCPUs (Intel Xeon).", "PBEsol relaxations and responses to fields and strains, for 3 phases, in our DFT code (96 atoms): 1,212 s on 16 vCPUs (AMD EPYC).", "the phases relaxed again in LDA, in our DFT code, with steps from PET-MAD (96 atoms): 307 s on 8 vCPUs (Intel Xeon).", "LDA relaxations and responses to fields and strains, for 2 phases, in our DFT code (96 atoms): 1,025 s on 16 vCPUs (Intel Xeon).", "HSE06 single points in our DFT code, with a search for lower electronic states (96 atoms): 23 s on one H100."]}